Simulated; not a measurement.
{"formula": "Gd2MnSbO7", "space_group": "Imma", "property": "orbital make-up of the electronic states", "method": {"name": "r²SCAN+U (U = 1.7 eV on Mn), with Löwdin's projections of the states", "program": "our DFT code", "known_error": "In our tests on eleven compounds of Cr to Ni, VASP's U, which acts on other orbitals than our DFT code's, gave the d states 1 to 9 points more of the valence edge, in one made the lowest empty state another band's, and moved the d states' centre up by up to 0.4 eV and the anion's p down by up to 0.6 in the five where those were compared, while another choice of orbitals often changes a share by 10 to 60% of itself."}, "notes": ["Our DFT code projects the states on free atoms' orbitals, made orthogonal by Löwdin's method, and our own script averages over energy, so counts and shares are approximate.", "A shell's centre is the mean energy of the middle 80% of its filled states, over all its element's atoms, and its marks are the means around their 10% and 90% points. Its count includes its share of the bonds, so a formally empty shell has one too.", "What a shell has below the lowest energy that is counted, as in the 2s bands of N, O and F, is left out, so its count can be short.", "r²SCAN puts Gd's filled 4f states about 3 eV too high, and its empty ones too low.", "Energies are from the valence-band top, and states are counted down to −12 eV, or −17 for Sb 5s. A shell may have gaps between its marks, so its centre is a mean and needn't be a level. Weight in a distant band can pull a mark far out, and the centre too.", "The U lowers the filled states of the shell that it acts on and raises the empty ones, so these figures depend on its size.", "The shares of the highest filled and the lowest empty state are means over any states that are degenerate with them. Those within 0.3 eV can differ, since a flatter band nearby can outweigh that state.", "The rest of the states lies in shells that aren't named, such as most elements' outer s, or in no orbital, as between the atoms. Most metals' empty p shells aren't projected on, so their neighbours' counts and shares take in part of that weight.", "The d shell of Gd is wide enough to take in part of the neighbours' states, so its weight in the filled states can be too high.", "These states are calculated without spin–orbit coupling, which would split Gd 4f and Sb 5p.", "The remaining notes are on the crystal's structure and ground state.", "In our tests on oxides, the gap in r²SCAN with a U missed measured ones by 0.5 eV on average, and was about as often too wide as too narrow.", "r²SCAN+U can choose the wrong magnetic order, or give one to a crystal that really has none."], "caution": "The crystal's structure or ground state is in some doubt; see the notes after the results.", "values": {"filled_shells": {"Gd 5d": {"electrons_per_atom": 1.1, "centre_eV": -4.26, "lower_mark_eV": -6.0, "upper_mark_eV": -2.5}, "Gd 4f": {"electrons_per_atom": 7.1, "centre_eV": -3.98, "lower_mark_eV": -4.4, "upper_mark_eV": -3.3}, "Mn 3d": {"electrons_per_atom": 4.9, "centre_eV": -3.93, "lower_mark_eV": -5.9, "upper_mark_eV": -1.3}, "Sb 5s": {"electrons_per_atom": 0.7, "centre_eV": -9.3, "lower_mark_eV": -10.1, "upper_mark_eV": -6.1}, "Sb 5p": {"electrons_per_atom": 1.1, "centre_eV": -6.11, "lower_mark_eV": -7.7, "upper_mark_eV": -3.8}, "O 2p": {"electrons_per_atom": 5.0, "centre_eV": -3.81, "lower_mark_eV": -6.3, "upper_mark_eV": -2.1}}, "shares_within_0.3_eV_of_the_valence_band_top_percent": {"O 2p": 54, "Mn 3d": 39, "Gd 5d": 1, "the rest": 4}, "shares_within_0.3_eV_of_the_conduction_band_bottom_percent": {"Mn 3d": 57, "O 2p": 28, "Gd 5d": 5, "Sb 5s": 1, "the rest": 9}, "shares_of_the_highest_filled_state_percent": {"O 2p": 58, "Mn 3d": 37, "Gd 5d": 1, "the rest": 3}, "shares_of_the_lowest_empty_state_percent": {"Mn 3d": 60, "O 2p": 22, "Gd 5d": 7, "Sb 5s": 1, "the rest": 10}, "other_spins_edge_below_the_valence_band_top_eV": 1.74, "other_spins_edge_above_the_conduction_band_bottom_eV": 1.97, "top_and_bottom_have_opposite_spins": false}, "structure": {"cell": {"a": 7.121, "b": 7.457, "c": 10.346}, "sites": [["Gd", "4a", 0, 0, 0], ["Gd", "4c", 0.25, 0.25, 0.25], ["Mn", "4d", 0.25, 0.25, 0.75], ["Sb", "4b", 0, 0, 0.5], ["O", "4e", 0, 0.25, 0.1225], ["O", "4e", 0, 0.25, 0.4254], ["O", "4e", 0, 0.25, 0.8278], ["O", "16j", 0.2047, 0.0342, 0.6252]], "relaxed_in": "r²SCAN+U (U = 1.7 eV on Mn)", "starting_structure": "a calculated one from the Materials Project"}, "ground_state": {"method": "r²SCAN+U", "program": "our DFT code", "energy_above_hull_meV_per_atom": 9, "magnetic_order": "ferrimagnetic", "kind_of_order_is_decided_in_this_method": false}, "notes_on_the_results": {"notes": ["The remaining notes are on the crystal's structure and ground state.", "The magnetic order is undecided, since the lowest states are too close to rank with confidence.", "The electrons with a U may settle in several states, and this is the lowest that a search found in this cell."]}, "run_times": {"this_property": ["Our DFT code, r²SCAN+U single point with density of states (22 atoms, 6×6×6 k-mesh, 11×11×11 k-mesh for the density of states, spin-polarised): 9.3 min on 16 vCPUs (Intel Xeon)."]}}